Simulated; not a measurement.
{"formula": "Zr4Mn2In5", "space_group": "P2/m", "property": "magnetic ordering temperature, exchange couplings and magnons", "method": {"name": "r²SCAN linear response, with a classical Monte Carlo", "program": "The DFT code and UppASD 6.0.2"}, "notes": ["The spins are turned slightly, with all the electrons free to relax, and the energy is mapped on E = −Σ J e·e over pairs of unit vectors, so a positive J favours parallel spins.", "The Curie–Weiss temperature is much rougher than an ordering temperature, and can have the wrong sign where couplings compete.", "A coupling's neighbours are the number of such pairs that an atom of its first site has, on average.", "An element's sites are numbered as they come in the structure.", "The remaining notes are on the crystal's structure and ground state.", "r²SCAN can give a metal moments that are too large, or that the real one lacks, and can choose the wrong order."], "values": {"curie_temperature_K": 233, "mean_field_temperature_K": 962, "curie_weiss_temperature_K": 962, "model_keeps_the_order": true, "magnon_bandwidth_meV": 414, "spin_wave_stiffness_meV_Å2": 265, "exchange_stiffness_pJ_per_m": 2.2, "mean_spins_with_what_they_induce_μB": {"Mn": 2.42}, "chief_couplings": [{"pair": "Mn–Mn", "distance_Å": 2.57, "neighbours": 1, "J_meV": 206.2}, {"pair": "Mn–Mn", "distance_Å": 3.33, "neighbours": 2, "J_meV": 8.2}, {"pair": "Mn–Mn", "distance_Å": 6.67, "neighbours": 2, "J_meV": 8.7}, {"pair": "Mn–Mn", "distance_Å": 7.02, "neighbours": 1, "J_meV": 9.8}, {"pair": "Mn–Mn", "distance_Å": 7.15, "neighbours": 2, "J_meV": -4.8}, {"pair": "Mn–Mn", "distance_Å": 9.61, "neighbours": 2, "J_meV": 3.4}]}, "structure": {"cell": {"a": 7.559, "b": 3.334, "c": 9.276, "beta": 94.87}, "sites": [["Zr", "2m", 0.2785, 0, 0.5618], ["Zr", "2m", 0.318, 0, 0.142], ["Mn", "2n", 0.4284, 0.5, 0.369], ["In", "1b", 0, 0.5, 0], ["In", "2n", 0.0479, 0.5, 0.3262], ["In", "2n", 0.3389, 0.5, 0.8542]], "relaxed_in": "r²SCAN", "starting_structure": "a calculated one from the Open Quantum Materials Database"}, "ground_state": {"method": "r²SCAN", "program": "dft", "energy_above_hull_meV_per_atom": 53, "magnetic_order": "ferromagnetic"}, "notes_on_the_results": {"notes": ["In this calculation it is a metal. The moments on Zr1 (0.37 μB) and Zr2 (0.28 μB) count as induced, and not as spins. Induced moments are by Hirshfeld's partitioning.", "All of one atom's couplings add up to: Mn +249 meV. The model fades them out between 12 and 24 Å, and each sum is of the faded ones, though the chief couplings are given whole.", "In the model this order is stable against every small turn, so no spiral, canting or other order lies lower.", "The magnons are from linear spin-wave theory without anisotropy. Their stiffness is the geometric mean of three principal values that run from 130 to 420 meV Å². The higher magnons would be broadened by the electrons' spin flips.", "The response is on a k-mesh of 400 points, with a smearing of 0.1 eV.", "A metal's distant couplings converge slowly. In our test on 142 metals of up to 16 atoms, by the force theorem, a k-mesh 1.5 times as fine, with the couplings faded out by 36 Å, changed the mean-field temperature by a median 1%. It changed those stiffnesses and magnon speeds that we would give as values by a median 3%, and one in ten by over 14%, and it reversed the order's stability against small turns in 9 of the metals."]}, "run_times": {"this_property": ["r²SCAN single point (11 atoms, 72 k-points, spin-polarised, light settings): 14 s on 4 vCPUs (AMD EPYC).", "r²SCAN single point with exchange couplings (11 atoms, 400 k-points, spin-polarised): 7.5 min on 16 vCPUs (Intel Xeon).", "UppASD, classical Heisenberg Monte Carlo temperature scan with the model's ground state and spin waves (2 spins and 500 couplings per cell, supercells of some thousands of spins): 4.6 min on 2 vCPUs (AMD EPYC).", "Together these used 2.2 vCPU-hours."]}}